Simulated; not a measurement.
{"formula": "Ag3SbCl2F6", "space_group": "C2/m", "property": "band gap", "method": {"name": "HSE06, without phonons or spin–orbit coupling, but for the values that name the coupling", "program": "dft", "known_error": "In our tests on 80 compounds of Cu or Ag, HSE06 missed the measured gap by 0.35 eV on average, and was usually too narrow."}, "notes": ["The change that spin–orbit coupling makes to the gap is from HSE06 made self-consistent with it."], "structure": {"cell": {"a": 13.509, "b": 6.952, "c": 4.694, "beta": 93.95}, "sites": [["Ag", "2a", 0, 0, 0], ["Ag", "4f", 0.25, 0.25, 0.5], ["Sb", "2d", 0, 0.5, 0.5], ["Cl", "4i", 0.1814, 0, 0.1702], ["F", "4i", 0.3912, 0, 0.7342], ["F", "8j", 0.0643, 0.3042, 0.7266]], "relaxed_in": "r²SCAN", "starting_structure": "a calculated one from the Alexandria database"}, "values": {"band_gap_eV": 2.96, "gap_type": "direct", "valence_top_at": "Γ", "conduction_bottom_at": "Γ", "least_direct_gap_eV": 2.96, "band_gap_with_spin_orbit_eV": 2.93, "least_direct_gap_with_spin_orbit_eV": 2.93}, "ground_state": {"method": "r²SCAN", "program": "dft", "energy_above_hull_meV_per_atom": 11, "band_gap_eV": 1.9, "band_gap_with_spin_orbit_eV": 1.86, "magnetic_order": "none"}, "run_times": {"this_property": ["HSE06 single point with band energies (12 atoms, 48 k-points, bands at 3 k-points): 14 s on 16 vCPUs (AMD EPYC).", "HSE06 single point (12 atoms, 30 k-points): 30 s on 16 vCPUs (Intel Xeon).", "HSE06+SOC single point (12 atoms, 30 k-points): 82 s on 16 vCPUs (AMD EPYC).", "Together these used 34 vCPU-minutes."]}}